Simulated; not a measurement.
{"formula": "SrCu3", "space_group": "Pmmn", "property": "Bader charges", "method": {"name": "r²SCAN, with Bader's analysis of the density", "program": "our DFT code", "known_error": "In our tests on over 100 crystals, our DFT code's and VASP's mean charges of an element differed by 0.01 e in the median, and by about 0.3 e at most, in perchlorates, where our DFT code's match a calculation with all the electrons."}, "notes": ["A Bader charge is not an oxidation state: in a salt it's usually smaller, and in an alloy it also counts how the atoms share the space.", "Our own script averages the atoms' charges, and gives any maximum of the density on a bond between two like atoms of a non-metal or metalloid to those atoms.", "Electrons between the atoms, as in an electride, count as an atom's unless the density has a maximum there."], "values": {"mean_charges_e": {"Sr": 1.34, "Cu": -0.45}, "mean_basin_volumes_Å3": {"Sr": 21.1, "Cu": 19.1}}, "structure": {"origin_choice": 2, "cell": {"a": 4.161, "b": 6.623, "c": 5.696}, "sites": [["Sr", "2a", 0.25, 0.25, 0.118], ["Cu", "2b", 0.25, 0.75, 0.3632], ["Cu", "4e", 0.25, 0.0608, 0.5991]], "relaxed_in": "r²SCAN", "starting_structure": "a calculated one from the Alexandria database"}, "ground_state": {"method": "r²SCAN", "program": "our DFT code", "energy_above_hull_meV_per_atom": 17, "magnetic_order": "none"}, "notes_on_the_results": {"notes": ["The remaining notes are on the crystal's structure and ground state.", "The crystal lies 17 meV per atom above another structure of this formula, one from OQMD in space group R-3m."]}, "run_times": {"this_property": ["Our DFT code, r²SCAN single point with Bader charges (8 atoms, 588 k-points): 32 s on 4 vCPUs (AMD EPYC)."]}}